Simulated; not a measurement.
{"formula": "BaCe2ZnS5", "space_group": "I4/mcm", "property": "magnetic ordering temperature, exchange couplings and magnons", "method": {"name": "r²SCAN fit to collinear orders' energies, with a classical Monte Carlo", "program": "The DFT code and UppASD 6.0.2", "known_error": "Our tests had too few crystals with such spins to give its error."}, "notes": ["These values belong to the calculated collinear order, which may well not be the real one, and another order would have others.", "The couplings are from the energies of collinear orders, with the relaxed crystal held. 11 runs were made, in cells of up to 36 atoms. The k-meshes have 32 to 75 points. The order's distortion, which is averaged out of the structure, is left out of these runs too. It lowers the calculated order, so the model can understate that order's stability and its ordering temperature.", "The Curie–Weiss temperature is much rougher than an ordering temperature, and can have the wrong sign where couplings compete.", "With the same couplings, quantum spins S would have mean-field and Curie–Weiss temperatures (S + 1)/S times as large as these classical ones.", "The remaining notes are on the crystal's structure and ground state.", "r²SCAN leaves the 4f electron of trivalent Ce at the Fermi level, which can make an insulator a metal. A partly filled 4f shell has several states in r²SCAN, and a calculation can end in one that is up to 0.1 eV per atom above the lowest.", "Beside the open 4f shell of trivalent Ce, Eu or Yb, the gap in r²SCAN usually opens at the 4f levels, and was 4 to 8 times too narrow in our tests on five oxides.", "r²SCAN can choose the wrong magnetic order, or give one to a crystal that really has none."], "caution": "Some of these results are doubtful; see the notes after them.", "values": {"curie_temperature_K": null}, "structure": {"cell": {"a": 7.925, "c": 13.652}, "sites": [["Ba", "4a", 0, 0, 0.25], ["Ce", "8h", 0.1625, 0.6625, 0], ["Zn", "4b", 0, 0.5, 0.25], ["S", "4c", 0, 0, 0], ["S", "16l", 0.15, 0.65, 0.3643]], "relaxed_in": "r²SCAN", "starting_structure": "a measured one from the Crystallography Open Database"}, "measured": ["Measurements find no magnetic order, down to 0.073 K, by heat capacity, on a single crystal (Ma et al., arXiv:2412.17913, 2024)."], "ground_state": {"method": "r²SCAN", "program": "dft", "energy_above_hull_meV_per_atom": 3, "magnetic_order": "ferromagnetic", "kind_of_order_is_decided_in_this_method": false}, "notes_on_the_results": {"notes": ["Because of the f moments of Ce, none of the figures below is given as a value.", "They are fitted to E = −Σ J e·e over pairs of unit vectors, so a positive J favours parallel spins. There are 5 couplings, out to 7.3 Å, which take in those of longer bonds. Of the couplings, 3 are too small to tell from none, and taken as none. The fit misses the energies by 0.14 meV per spin, where those energies span 110 meV per spin. The spins are Ce 1.0 μB, by the orders' net moments. Spin–orbit coupling is left out, and the functional describes the f moments of Ce badly, so what follows may be far from the truth. One of the orders lies 100 meV per spin below the calculated order.", "The chief couplings in meV, each with the first atom's number of such neighbours: Ce–Ce −105.3 (1 at 3.64 Å), +1.2 (4 at 4.20 Å).", "All of one atom's couplings add up to: Ce −101 meV.", "Cooled in UppASD, the model ends in a spiral or canted state, 100 meV per spin below this order. In that state the Ce–Ce pairs at 3.64 Å that are parallel in this order have a mean cosine of −1.00, and the Ce–Ce pairs at 4.20 Å that are parallel in this order have a mean cosine of +0.01.", "In a classical Monte Carlo (UppASD) it is disordered even at a twenty-fifth of the 407 K of mean field, so no ordering temperature or magnons are given. Its couplings of over a twentieth of the strongest join the spins only into small groups. The Curie–Weiss temperature is −389 K.", "The remaining notes are on the crystal's structure and ground state.", "The magnetic order is undecided, since the lowest states are too close to rank with confidence.", "The gap depends on the order: in r²SCAN and on the same k-points, another state, with opposed spins and no net moment, has a gap that is 0.16 eV wider.", "A distortion to a lower symmetry strains the crystal by up to 0.3% and shifts atoms by up to 0.05 Å, which is averaged out in the structure that is given."]}, "run_times": {"this_property": ["r²SCAN single point, 10 runs (spin-polarised): from 50 s (36 atoms, 36 k-points) to 8.0 min (36 atoms, 32 k-points) on 16 vCPUs, summing to 27 min.", "r²SCAN single point (18 atoms, 75 k-points, spin-polarised): 67 s on 4 vCPUs (AMD EPYC).", "UppASD, classical Heisenberg Monte Carlo temperature scan with the model's ground state (4 spins and 10 couplings per cell, supercells of some thousands of spins): 42 s on 16 vCPUs (AMD EPYC).", "Together these used 7.5 vCPU-hours."]}}